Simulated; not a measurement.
{"formula": "KCeZnSe3", "space_group": "Cmcm", "property": "refractive index and optical absorption", "method": {"name": "r²SCAN+rVV10 by independent particles, moved to HSE06's gap, without excitons, local fields, phonons or spin–orbit coupling", "program": "dft", "known_error": "We have no test on magnets, and in our tests on 54 other crystals with direct gaps over 1.2 eV, it missed the refractive index measured below the gap by 3% on average."}, "notes": ["Spin–orbit coupling, which is left out, splits a partly filled f shell, and may change the gap and this spectrum markedly.", "The onsets share the error of HSE06's gap. We have no test on such magnets, and in our tests on 44 magnetic insulators of 3d metals HSE06 missed the measured gap by 0.7 eV on average.", "The remaining notes are on the crystal's structure and ground state.", "r²SCAN leaves the 4f electron of trivalent Ce at the Fermi level, which can make an insulator a metal. A partly filled 4f shell has several states in r²SCAN, and a calculation can end in one that is up to 0.1 eV per atom above the lowest.", "r²SCAN+rVV10 can choose the wrong magnetic order, or give one to a crystal that really has none."], "caution": "Some of these results are doubtful; see the notes after them.", "values": {"refractive_index_at_long_wavelengths": 2.14, "electronic_permittivity": 4.59, "refractive_index_at_589_nm": 2.21, "refractive_index_at_589_nm_by_polarisation": {"along a": 2.25, "along b": 2.13, "along c": 2.25}, "birefringence_at_long_wavelengths": 0.103, "birefringence_at_589_nm": 0.119, "abbe_number": 23, "onset_of_direct_absorption_at_1_per_μm_eV": 3.11, "onset_above_band_gap_eV": 0.05, "onset_of_direct_absorption_at_10_per_μm_eV": 4.8, "direct_absorption_at_589_nm_per_μm": 0, "efficiency_of_an_ideal_solar_cell_0.5_μm_thick_by_direct_absorption_percent": 1.7}, "structure": {"cell": {"a": 4.234, "b": 14.258, "c": 11.321}, "sites": [["K", "4c", 0, 0.2542, 0.25], ["Ce", "4a", 0, 0, 0], ["Zn", "4c", 0, 0.5381, 0.25], ["Se", "4c", 0, 0.9343, 0.25], ["Se", "8f", 0, 0.3668, 0.5723]], "relaxed_in": "r²SCAN+rVV10", "starting_structure": "a calculated one from the Open Quantum Materials Database"}, "ground_state": {"method": "r²SCAN+rVV10", "program": "dft", "energy_above_hull_meV_per_atom": 26, "magnetic_order": "antiferromagnetic", "kind_of_order_is_decided_in_this_method": false}, "notes_on_the_results": {"notes": ["Every transition is moved up by 1.99 eV, which makes the least direct gap 3.05 eV, as in HSE06. That is also its band gap.", "The transition across r²SCAN+rVV10's least direct gap is forbidden or nearly so: its Kane energy 2|p|²/m is under 0.01 eV. The first transition at that point whose mean Kane energy is 1 eV or more lies 2.67 eV higher.", "Some polarisation reaches 1 per μm at 3.09 eV, and at 3.76 eV all of them do, a spread of 0.67 eV. By axis, it is first reached at 3.09 eV along a, 3.76 eV along b and 3.10 eV along c. In between, the strongest absorption falls back to 0.27 per μm, at 3.22 eV.", "Up to 10 eV, the mean ε₂, smoothed by 0.1 eV, has peaks of 7.8 at 6.7 eV, 7.8 at 8.4 eV and 7.1 at 9.2 eV.", "Sunlight (AM1.5G) offers 1.6 mA/cm² above the band gap of 3.05 eV, of which a film 500 nm thick on a mirror, with no reflection at its front, absorbs 0.7. With only the radiative loss of a perfect absorber with that gap, a film's efficiency would be 1.7%. That is as uncertain as the absorption near the edge.", "The shift exceeds the gap that it corrects, so the strength of the absorption near the edge is uncertain. Where that absorption is strong, the index is uncertain too, even at long wavelengths. In a magnet one shift for all transitions is crude, and those within an ion's own shell, which colour many such crystals, are missing. r²SCAN+rVV10 misplaces the f levels of Ce, so the transitions from or to them are unreliable.", "The remaining notes are on the crystal's structure and ground state.", "The magnetic order is undecided, since the lowest states are too close to rank with confidence.", "The gap depends on the order: in r²SCAN+rVV10 and on the same k-points, another state, with a net moment of 1.0 μB per formula unit, has a gap that is 0.12 eV narrower.", "Beside the open 4f shell of trivalent Ce, the gap in r²SCAN+rVV10 usually opens at the 4f levels, and one of this size was typically a third of HSE06's in our tests."]}, "run_times": {"this_property": ["HSE06 single point with band energies (24 atoms, 12 k-points, bands at 7 k-points, spin-polarised): 7.7 min on 32 vCPUs (AMD EPYC).", "r²SCAN+rVV10 single point with independent-particle optics, 2 runs (24 atoms, 72 k-points, spin-polarised): 3.5 min (1 k-point for the optics, 86 empty bands) and 90 min (169 empty bands, k·p interpolation between the k-points) on 16 vCPUs (Intel Xeon).", "Together these used 29 vCPU-hours."]}}